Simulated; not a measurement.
{"formula": "Hg4TeSe3", "space_group": "Pmn2_1", "property": "plasma frequency and Fermi velocity", "method": {"name": "r²SCAN+rVV10", "program": "The DFT code and BoltzTraP2 26.3.1", "known_error": "In our tests on 28 metals, its plasma frequencies missed the measured ones by 13% in the median and were mostly too high, most of all in the magnets Fe and FeSn, at 1.7 and 2.6 times the measured."}, "notes": ["The remaining notes are on the crystal's structure and ground state.", "The ground state's band edges weren't searched for again with spin–orbit coupling, so its gap with that may be too wide. The ground state's two gaps alone don't show whether spin–orbit coupling has inverted the bands."], "caution": "Some of these results are doubtful; see the notes after them.", "structure": {"cell": {"a": 8.812, "b": 7.63, "c": 7.231}, "sites": [["Hg", "2a", 0, 0.1567, 0], ["Hg", "2a", 0, 0.8169, 0.4821], ["Hg", "4b", 0.2425, 0.661, 0.9761], ["Te", "2a", 0, 0.1645, 0.6102], ["Se", "2a", 0, 0.825, 0.1116], ["Se", "4b", 0.2473, 0.3343, 0.1078]], "relaxed_in": "r²SCAN+rVV10", "starting_structure": "a calculated one from the Alexandria database"}, "values": {"plasma_frequency_eV": null, "rms_fermi_velocity_1e5_m_per_s": null, "resistivity_times_mean_free_path_1e-16_ohm_m2": null}, "ground_state": {"method": "r²SCAN+rVV10", "program": "dft", "energy_above_hull_meV_per_atom": 27, "magnetic_order": "none"}, "notes_on_the_results": {"notes": ["BoltzTraP2 interpolated the bands from 9720 irreducible k-points. The sums over the Fermi surface are at 300 K, without spin–orbit coupling. The plasma frequency is Drude's, unscreened. All electrons are taken to have one mean free path λ, which isn't calculated. Correlations that make electrons heavier are left out. The figures below failed a check, so they are only a guide, and aren't given as values.", "The plasma frequency is 0.23 eV along a, 0.22 along b and 0.19 along c, with a root mean square of 0.21. The root-mean-square velocity is 3.41 × 10⁵ m/s.", "The resistivity times λ is 3900 × 10⁻¹⁶ Ω m² along a, 4700 along b and 6600 along c, with a harmonic mean of 4800. A product of over 999 isn't given as a value, since it is only rough, and the k-mesh's noise can make it far too low.", "With under 0.02 states per eV and atom at the Fermi level the sums are unsure, since the k-meshes may miss or misjudge such small pockets of carriers. The valence and conduction bands overlap by next to nothing, if at all, so the number of carriers depends strongly on the temperature.", "A plasma frequency under 0.2 eV may be mostly the k-mesh's noise.", "The remaining notes are on the crystal's structure and ground state.", "The ground state's bands, in r²SCAN+rVV10, touch or overlap only slightly, and that functional can close a real gap."]}, "run_times": {"this_property": ["r²SCAN+rVV10 single point with band energies, 21 runs (16 atoms, 96 k-points): from 24 s (bands at 39 k-points) to 5.5 min (bands at 1,389 k-points) on 16 vCPUs (AMD EPYC), summing to 65 min.", "BoltzTraP2, band interpolation and Boltzmann transport, 5 runs (16 atoms, 3 bands): from 2 s (39 irreducible k-points) to 9 s (1,365 irreducible k-points) on 4 vCPUs (AMD EPYC), summing to 18 s.", "BoltzTraP2, band interpolation and Boltzmann transport, 2 runs (16 atoms, 3 bands): 31 s (3,564 irreducible k-points) and 6.6 min (9,720 irreducible k-points) on 32 vCPUs (AMD EPYC).", "Together these used 21 vCPU-hours."]}}